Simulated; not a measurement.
{"formula": "Na2In2B2P4O16(OH)2", "space_group": "P2_1/c", "property": "Bader charges", "method": {"name": "r²SCAN, with Bader's analysis of the density", "program": "our DFT code", "known_error": "In our tests on over 100 crystals, our DFT code's and VASP's mean charges of an element differed by 0.01 e in the median, and by about 0.3 e at most, in perchlorates, where our DFT code's match a calculation with all the electrons."}, "notes": ["Sites are numbered by element in the order of the structure's list, and are given only where an element's atoms differ by 0.05 e or more.", "A Bader charge is not an oxidation state: in a salt it's usually smaller, and in an alloy it also counts how the atoms share the space.", "Our own script averages the atoms' charges, and gives any maximum of the density on a bond between two like atoms of a non-metal or metalloid to those atoms.", "The remaining notes are on the crystal's structure and ground state.", "The gap in r²SCAN is typically 20 to 30% too narrow, by our tests."], "caution": "The crystal's structure or ground state is in some doubt; see the notes after the results.", "structure": {"cell": {"a": 5.183, "b": 16.823, "c": 8.98, "beta": 121.25}, "sites": [["Na", "4e", 0.0225, 0.1617, 0.1643], ["In", "4e", 0.4773, 0.6598, 0.7992], ["H", "4e", 0.2709, 0.4711, 0.0204], ["B", "4e", 0.3517, 0.5242, 0.2432], ["P", "4e", 0.233, 0.6689, 0.0781], ["P", "4e", 0.2609, 0.0873, 0.9325], ["O", "4e", 0.0164, 0.6358, 0.6198], ["O", "4e", 0.0586, 0.1993, 0.5794], ["O", "4e", 0.1486, 0.5862, 0.1248], ["O", "4e", 0.1777, 0.0132, 0.8116], ["O", "4e", 0.3436, 0.7199, 0.2406], ["O", "4e", 0.362, 0.0572, 0.1199], ["O", "4e", 0.4227, 0.0317, 0.6431], ["O", "4e", 0.4871, 0.6587, 0.0398], ["O", "4e", 0.4852, 0.6328, 0.5665]], "relaxed_in": "r²SCAN", "starting_structure": "a measured one from the Crystallography Open Database"}, "values": {"mean_charges_e": {"Na": 0.91, "In": 2.13, "H": 0.62, "B": 2.45, "P": 3.89, "O": -1.54}, "charges_of_unlike_sites_e": {"O1": -1.54, "O2": -1.54, "O3": -1.62, "O4": -1.62, "O5": -1.53, "O6": -1.62, "O7": -1.38, "O8": -1.53, "O9": -1.53}, "mean_basin_volumes_Å3": {"Na": 9.1, "In": 11.4, "H": 2.4, "B": 1.1, "P": 2.7, "O": 15.3}}, "ground_state": {"method": "r²SCAN", "program": "our DFT code", "energy_above_hull_meV_per_atom": 0, "magnetic_order": "none"}, "notes_on_the_results": {"notes": ["The remaining notes are on the crystal's structure and ground state.", "Learned potentials relaxed some other structures of this formula and put them higher, and DFT didn't calculate them, so one may still be lower."]}, "run_times": {"this_property": ["Our DFT code, r²SCAN single point with Bader charges (60 atoms, 72 k-points): 2.1 min on 16 vCPUs (Intel Xeon)."]}}